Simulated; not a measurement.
{"formula": "AgCu6VMo5O24", "space_group": "P1", "property": "effective masses", "method": {"name": "r²SCAN without spin–orbit coupling or phonons, as the bare bands' conductivity masses, averaged over each edge's carriers at 300 K", "program": "The DFT code and BoltzTraP2 26.3.1"}, "notes": ["A carrier's mass is the harmonic mean over directions.", "The distance to the next band is the least at one k-point, among the states within 0.1 eV of the edge.", "A density-of-states mass is that of one band with both spins which would hold as many carriers.", "The moments are held in their order, which a real crystal may have lost at 300 K. Another order, even of nearly the same energy, can halve or double a heavy mass.", "Values are capped at 50 mₑ. A heavier mass is only rough, and the interpolation's noise can make it far too light.", "Coordinates of k are in the reciprocal axes of the conventional cell.", "The remaining notes are on the crystal's structure and ground state.", "r²SCAN binds monovalent Cu in oxides too weakly against divalent Cu and the metal, by about 0.1 eV for each Cu atom in our test against measurement. So it makes Cu₂O unstable against CuO and Cu, though the real one is stable.", "r²SCAN can choose the wrong magnetic order, or give one to a crystal that really has none."], "caution": "Some of these results are doubtful; see the notes after them.", "values": {"electron_mass_mₑ": 44, "electron_masses_by_direction_mₑ": {"at 8° from a": 24, "at 19° from [01−1]": "over 50", "at 18° from the normal to the ac plane": "over 50"}, "electron_density_of_states_mass_mₑ": 16, "effective_density_of_conduction_states_at_300_K_per_cm3": 1.6e+21, "conduction_bottom_at": "zone-boundary point k = (0.5, −0.5, 0)", "distance_to_the_next_conduction_band_of_its_spin_eV": 0.02, "distance_to_the_conduction_bottom_of_the_other_spin_eV": 0.01, "hole_mass_mₑ": 39, "hole_masses_by_direction_mₑ": {"at 4° from [110]": 19, "at 19° from [1−10]": "over 50", "at 16° from the normal to the ab plane": "over 50"}, "hole_density_of_states_mass_mₑ": 12, "effective_density_of_valence_states_at_300_K_per_cm3": 1e+21, "valence_top_at": "zone-boundary point k = (0.5, 0, −0.5)", "distance_to_the_next_valence_band_of_its_spin_eV": 0.37, "distance_to_the_valence_top_of_the_other_spin_eV": 0.01}, "structure": {"cell": {"a": 6.732, "b": 8.471, "c": 9.84, "alpha": 102.31, "beta": 103.68, "gamma": 101.2}, "sites": [["Ag", "1a", 0.0157, 0.0011, 0.0139], ["Cu", "1a", 0.0596, 0.7169, 0.5344], ["Cu", "1a", 0.2586, 0.7827, 0.2861], ["Cu", "1a", 0.3759, 0.4588, 0.1094], ["Cu", "1a", 0.6254, 0.5516, 0.9054], ["Cu", "1a", 0.7646, 0.248, 0.7538], ["Cu", "1a", 0.962, 0.3138, 0.5095], ["V", "1a", 0.1157, 0.6, 0.8523], ["Mo", "1a", 0.2414, 0.1755, 0.7791], ["Mo", "1a", 0.4124, 0.2413, 0.3966], ["Mo", "1a", 0.6038, 0.7893, 0.6359], ["Mo", "1a", 0.7784, 0.8522, 0.2583], ["Mo", "1a", 0.8995, 0.4194, 0.1748], ["O", "1a", 0.0176, 0.2523, 0.6915], ["O", "1a", 0.0945, 0.5939, 0.6756], ["O", "1a", 0.1476, 0.5448, 0.1682], ["O", "1a", 0.1551, 0.7913, 0.9473], ["O", "1a", 0.1907, 0.9672, 0.6926], ["O", "1a", 0.2438, 0.1936, 0.9605], ["O", "1a", 0.2429, 0.3033, 0.4969], ["O", "1a", 0.3188, 0.0225, 0.3141], ["O", "1a", 0.337, 0.523, 0.9288], ["O", "1a", 0.3446, 0.7343, 0.5107], ["O", "1a", 0.4148, 0.3506, 0.263], ["O", "1a", 0.4985, 0.2738, 0.7758], ["O", "1a", 0.5198, 0.755, 0.2592], ["O", "1a", 0.6013, 0.6805, 0.7683], ["O", "1a", 0.6699, 0.292, 0.5206], ["O", "1a", 0.6728, 0.4907, 0.0951], ["O", "1a", 0.6925, 0.0077, 0.7187], ["O", "1a", 0.7773, 0.7306, 0.5373], ["O", "1a", 0.7754, 0.8334, 0.0781], ["O", "1a", 0.8369, 0.061, 0.3466], ["O", "1a", 0.8659, 0.2185, 0.0759], ["O", "1a", 0.8732, 0.4821, 0.8667], ["O", "1a", 0.9129, 0.4197, 0.3552], ["O", "1a", 0.9955, 0.7619, 0.3391]], "relaxed_in": "r²SCAN", "starting_structure": "a calculated one from the Materials Project"}, "ground_state": {"method": "r²SCAN", "program": "dft", "energy_above_hull_meV_per_atom": 13, "magnetic_order": "ferrimagnetic", "kind_of_order_is_decided_in_this_method": false}, "notes_on_the_results": {"notes": ["Electrons, whose edge lies at the zone-boundary point k = (0.5, −0.5, 0): 24.4 mₑ at 8° from a, 72 at 19° from [01−1] and 79 at 18° from the normal to the ac plane, with a harmonic mean of 44.5. Their density-of-states mass, that of one band with both spins which would hold as many carriers as all their valleys do, is 16.3 mₑ. At the edge's own wavevector, the next band of its spin lies 0.05 eV higher. Among the states within 0.1 eV of the edge, that vertical distance falls to about 0.02 eV. The other spin's edge lies about 0.01 eV higher.", "Holes, whose edge lies at the zone-boundary point k = (0.5, 0, −0.5): 19.2 mₑ at 4° from [110], 67 at 19° from [1−10] and 98 at 16° from the normal to the ab plane, with a harmonic mean of 38.9. Their density-of-states mass, that of one band with both spins which would hold as many carriers as all their valleys do, is 11.7 mₑ. At the edge's own wavevector, the next band of its spin lies 0.57 eV lower. Among the states within 0.1 eV of the edge, that vertical distance falls to about 0.37 eV. The other spin's edge lies about 0.01 eV lower.", "HSE06 puts the conduction bottom at zone-boundary point k = (0, 0.5, −0.5), so the electrons' masses may differ from these.", "The gap of these bands, 0.65 eV, is well under HSE06's, 2.42, but HSE06 can overstate the gaps of such compounds, so either may be the nearer.", "The remaining notes are on the crystal's structure and ground state.", "The magnetic order is undecided, since the lowest states are too close to rank with confidence. Its opposed Cu moments are equal, as in an antiferromagnet, and it counts as ferrimagnetic only because no symmetry relates their sites.", "Without a U, the gap in r²SCAN of a compound with moments on an open d shell can be several times too narrow."], "on_the_method": {"known_error": "We have no test on magnets or on bands as narrow as its electrons' and holes', whose masses depend strongly on the functional, and whose real carriers often hop as small polarons."}}, "run_times": {"this_property": ["r²SCAN single point with band energies, 6 runs (37 atoms, 96 k-points, spin-polarised): from 2.6 min (bands at 62 k-points) to 6.6 min (bands at 269 k-points) on 16 vCPUs (AMD EPYC), summing to 28 min.", "BoltzTraP2, band interpolation and Boltzmann transport (37 atoms, 9 bands, 295 irreducible k-points): 5 s on 4 vCPUs (AMD EPYC).", "Together these used 7.4 vCPU-hours."]}}